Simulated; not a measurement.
{"formula": "Eu(NO3)(OH)2", "space_group": "P2_1", "property": "Bader charges", "method": {"name": "r²SCAN+rVV10, with Bader's analysis of the density", "program": "our DFT code", "known_error": "In our tests on over 100 crystals, our DFT code's and VASP's mean charges of an element differed by 0.01 e in the median, and by about 0.3 e at most, in perchlorates, where our DFT code's match a calculation with all the electrons."}, "notes": ["Sites are numbered by element in the order of the structure's list, and are given only where an element's atoms differ by 0.05 e or more.", "A Bader charge is not an oxidation state: in a salt it's usually smaller, and in an alloy it also counts how the atoms share the space.", "Our own script averages the atoms' charges, and gives any maximum of the density on a bond between two like atoms of a non-metal or metalloid to those atoms.", "The remaining notes are on the crystal's structure and ground state.", "r²SCAN puts Eu's filled 4f levels too high, which narrows the gap of a compound of divalent Eu or closes it, and its volume can be 5% too small. It also binds trivalent Eu too weakly, by about 0.6 eV for each Eu atom beyond its usual error, in our test against measurement.", "Beside the open 4f shell of trivalent Ce, Eu or Yb, the gap in r²SCAN+rVV10 usually opens at the 4f levels, and was 4 to 8 times too narrow in our tests on five oxides.", "r²SCAN+rVV10 can choose the wrong magnetic order, or give one to a crystal that really has none."], "caution": "The crystal's structure or ground state is in some doubt; see the notes after the results.", "structure": {"cell": {"a": 6.224, "b": 3.759, "c": 7.63, "beta": 97.96}, "sites": [["Eu", "2a", 0.2318, 0, 0.4044], ["N", "2a", 0.2818, 0.3843, 0.0643], ["H", "2a", 0.1048, -0.0038, 0.7684], ["H", "2a", 0.3352, 0.4786, 0.6888], ["O", "2a", 0.028, 0.0041, 0.6488], ["O", "2a", 0.1576, 0.1222, 0.0679], ["O", "2a", 0.3161, 0.5226, 0.9261], ["O", "2a", 0.3736, 0.5013, 0.213], ["O", "2a", 0.3748, 0.4939, 0.5706]], "relaxed_in": "r²SCAN+rVV10", "starting_structure": "a guess, made by putting other elements into another crystal's structure, and relaxing or resizing it with learned potentials"}, "values": {"mean_charges_e": {"Eu": 2.19, "N": 0.91, "H": 0.6, "O": -0.86}, "charges_of_unlike_sites_e": {"O1": -1.3, "O2": -0.57, "O3": -0.52, "O4": -0.64, "O5": -1.28}, "mean_basin_volumes_Å3": {"Eu": 14.6, "N": 5.1, "H": 2.0, "O": 13.0}}, "ground_state": {"method": "r²SCAN+rVV10", "program": "our DFT code", "energy_above_hull_meV_per_atom": 0, "magnetic_order": "antiferromagnetic", "kind_of_order_is_decided_in_this_method": false}, "notes_on_the_results": {"notes": ["The remaining notes are on the crystal's structure and ground state.", "Its Eu has a moment of about 6 μB, which marks it as trivalent, or nearly so. The real trivalent ion has no moment in its ground state, since its orbital moment, which is left out here, cancels its spin. r²SCAN+rVV10 also puts its one empty majority-spin 4f level at or just above the Fermi level, which closes any real gap or makes it far too narrow.", "The magnetic order is undecided, since the lowest states are too close to rank with confidence.", "The gap depends on the order: in r²SCAN+rVV10 and on the same k-points, another state, with a net moment of 6.0 μB per formula unit, has a gap that is 0.11 eV narrower."]}, "run_times": {"this_property": ["Our DFT code, r²SCAN+rVV10 single point with Bader charges (36 atoms, 112 k-points, spin-polarised): 3.4 min on 16 vCPUs (Intel Xeon)."]}}